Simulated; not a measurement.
{"fragment": "SiCl4", "formula": "SiCl4", "covered_by": "Br*, 12 in the cell, or 8.8 a nm²", "face": "C54-TiSi₂(111)", "about": "Part of a network of reactions for the thermal atomic layer deposition of TiSi2 on itself. The slab was cut from the crystal at rev-vdW-DF2's lattice (a = 4.805, b = 8.267, c = 8.541 Å), and is 6.9 Å thick, with its lowest 42% of atoms held and Si outermost. In rev-vdW-DF2 it had the lowest surface energy of 26 endings of 9 low-index faces that aren't polar, each in its smallest cell, at chemical potentials midway between those of the film's equilibria with its two neighbouring solids. In rev-vdW-DF2's tests of this slab with Cl, CO and an adatom, a finer k-mesh than the energies' moved an energy of adsorption by up to 0.01 eV (1.1%), a wider cell (where the site was the same) by 0.006 eV (0.5%), and more held layers by 0.04 eV (3.5%), where the percentages are of those energies' mean size. The film is taken to be this form of the crystal, though it may grow in another, or be amorphous.", "method": "Plane-wave PAW DFT in our DFT code. rev-vdW-DF2 made the structures and vibrations, from starts that learned potentials proposed, and r²SCAN+rVV10, optB88-vdW and RPBE are single points on those structures. optB88-vdW is close kin to rev-vdW-DF2, so their agreement shows little. RPBE has no dispersion, so it binds large fragments too weakly, to the slab and to each other. A star marks what is adsorbed. Energies are electronic, with no zero-point energy unless they say so. PET-MAD ran with D3 dispersion. The slab is Ti24Si48, with its lowest 30 atoms held, in a cell of 1.36 nm² by 27.5 Å, with a dipole correction. Its k-mesh is 2×2 shifted for structures and 3×3 for energies, which are extrapolated from a Gaussian smearing of 0.2 eV. Each energy had a search for lower electronic states. rev-vdW-DF2's also tested for a magnet, and the other methods have spin only where it found one. In a bond or a structure the slab's atoms are marked (s) and the layer's (l), and z is from the slab's highest atom under the layer alone. Atoms count as bonded within 1.22 times the sum of their covalent radii plus 0.1 Å, and hollows of different stacking aren't told apart. Wavenumbers are with the slab held still, so by the reduced mass the stretch of a bond to one of its atoms is too low, by up to about half where that atom is much the lighter. The layer is held still too, so the stretch of a heavy atom's bond to one of its light atoms can be several times too low. The layer's copies are spectators, and whatever the equation names is added to them. Every structure has that same count, which stay whole on the slab but are arranged anew, and its energy is taken against the layer alone, as its own search arranged it, which needn't be the lowest way. What is added can squeeze the spectators into the rest of a small cell, which can cost more than on a wide face at this coverage. Only a metal atom that is added, bare or in a complex, may bond to spectators, and not if one of its ligands is their like. Any other bond to one counts as another species, and so as another step. Whether such a layer would form, or last at a process's temperature, isn't tested here.", "the_layer_alone_in_rev-vdW-DF2": {"copies_by_their_bonds": {"Br to 1 Si and 1 Ti": 5, "Br to 1 Si": 4, "Br to 1 Si and 2 Ti": 2, "Br to 2 Si and 1 Ti": 1}, "it_rebuilds_the_face": "It moves atoms of the slab by up to about 1.8 Å."}, "known_errors": ["Against 9 binding energies of H, O and small molecules on Ru, Rh and Ir, derived from measurements, the mean absolute error was 0.33 eV (29% of the mean size) in rev-vdW-DF2, 0.49 (43%) in r²SCAN+rVV10, 0.33 (29%) in optB88-vdW and 0.29 (25%) in RPBE. In rev-vdW-DF2, all of them were too strong. RPBE's error is mostly that of NH₃ and two alkanes, which it binds too weakly or not at all. In rev-vdW-DF2, 7 differences between them of over 0.2 eV (0.61 on average) were 25% off, and 100% had the right sign. So rev-vdW-DF2 missed our pass mark (0.2 eV and 25%, with differences under 50% off and 85% right in sign). Trends between faces are barely tested. No measured case had a halogen, a precursor or a large ligand, or was on Mo or a compound.", "That check is of clean faces. Among spectators only two values were checked, water's binding among O on Ru and CO's barrier to burning among O on Rh (with 0.44 of a layer, against the measured 0.5), and the mean absolute error was 0.18 eV (20% of the mean size) in rev-vdW-DF2, 0.33 (37%) in r²SCAN+rVV10, 0.18 (21%) in optB88-vdW and 0.27 (30%) in RPBE. These are too few for a pass.", "A lower arrangement may exist. A fragment that is no step's reactant has seldom had such a start.", "Of 161 random states and tops on covered faces, a search twice as long from another seed found one lower by over 0.1 eV for 29 (18%), by 1.12 eV at most, and only a higher one for 25. It found one for 1 of the 2 that had none.", "In 14 random cases with no spin in the narrower cells, VASP's r²SCAN+rVV10 gave the saddles' heights over their two ends within 0.008 eV of this program's on average (1.0% of their mean size), and 0.04 eV at worst."], "search": "The learned potential PET-MAD relaxed 112 starts, and then 64 changes to the lowest. The starts brought the free molecule down onto the layer or into a hole in it, or took its poses from the clean face, so a lower form may lie behind a barrier. Some were set aside, as one of the slab's atoms left its site (15 starts). Another learned potential relaxed the lowest again. DFT relaxed 6 of the proposed structures.", "reaction": "SiCl4(g) → SiCl4*", "its_energy_eV": {"covered": {"rev-vdW-DF2": -0.4, "r²SCAN+rVV10": -0.41, "optB88-vdW": -0.55, "RPBE": 0.22, "range": "0.77 eV, 195% of their mean size (0.15 eV without RPBE)", "signs": "differ, but only by RPBE's"}, "clean": {"rev-vdW-DF2": -0.38, "r²SCAN+rVV10": -0.39, "optB88-vdW": -0.49, "RPBE": 0.21}}, "rise_from_the_clean_face_eV": {"rev-vdW-DF2": -0.02, "r²SCAN+rVV10": -0.02, "optB88-vdW": -0.06, "RPBE": 0.01, "range": "0.07 eV, of values near zero (0.04 eV without RPBE)", "signs": "too near zero to tell"}, "in_rev-vdW-DF2": {"bonded": "it lies clear of the slab", "bonded_on_the_clean_face": "no bond to the slab", "bonds_to_the_slab_Å": "none, and the nearest contact is 4.68 Å", "own_bonds_Å": {"Cl1–Si2": 2.03, "Si2–Cl3": 2.04, "Si2–Cl4": 2.04, "Si2–Cl5": 2.03}, "bader_charge_e": -0.01, "bader_charges_e": {"Cl1": -0.72, "Si2": 2.87, "Cl3": -0.72, "Cl4": -0.72, "Cl5": -0.72}, "work_function_eV": {"the_layer_alone": 5.2, "with_it": 5.15}, "wavenumbers_cm-1": "12 16 25 27 33 37 139 141 206 208 209 396 580 585 595", "to_the_nearest_spectators_Å": ["Cl3–Br(l) 3.75", "Cl4–Br(l) 3.76", "Cl3–Br(l) 3.77"], "structure_Å": "Cl1 0.00 0.00 6.71; Si2 0.36 -0.14 4.71; Cl3 -1.40 -0.37 3.71; Cl4 1.56 -1.75 4.35; Cl5 1.28 1.56 4.06; Br(l) -0.90 0.32 0.07; Br(l) 2.32 -0.50 0.88; Br(l) -3.14 -3.20 1.92"}, "doubts": ["Some of these results are doubtful; see the notes after them."], "notes_on_the_results": {"doubts": ["SiCl4*, with the layer, moves an atom of the slab by about 1.74 Å, so it doesn't simply lie on the face as that was cut.", "The layer itself may not last. In rev-vdW-DF2 a structure of it in which one of the slab's atoms left its site lay 0.65 eV lower, and was set aside."]}, "run_times": ["a search for a fragment's layers with the learned potential PET-MAD (96 atoms): 2,700 s on 16 vCPUs (AMD EPYC).", "anneals by molecular dynamics, and relaxations with a learned potential, and not DFT (84 atoms): 110 s on one shared H100.", "relaxations with a learned potential, and not DFT, 2 runs (84 to 89 atoms): 2 to 3 s each on one shared H100.", "rev-vdW-DF2 relaxation of a slab in our DFT code, 10 runs (84 to 89 atoms): 79 to 306 s each on 16 vCPUs (AMD EPYC).", "rev-vdW-DF2 single point on a slab in our DFT code, with a search for lower electronic states, 4 runs (84 to 89 atoms): 42 to 469 s each on 16 vCPUs (AMD EPYC, Intel Xeon).", "a search for a fragment's poses with the learned potential PET-MAD (77 atoms): 697 s on 16 vCPUs (AMD EPYC).", "a search for a fragment's poses among spectators with the learned potential PET-MAD (89 atoms): 596 s on 16 vCPUs (AMD EPYC).", "r²SCAN+rVV10 single point on a slab in our DFT code, with a search for lower electronic states, 2 runs (84 to 89 atoms): 103 to 465 s each on 16 vCPUs (AMD EPYC, Intel Xeon).", "optB88-vdW single point on a slab in our DFT code, with a search for lower electronic states, 2 runs (84 to 89 atoms): 57 to 140 s each on 16 vCPUs (Intel Xeon).", "RPBE single point on a slab in our DFT code, with a search for lower electronic states, 2 runs (84 to 89 atoms): 35 to 82 s each on 16 vCPUs (AMD EPYC, Intel Xeon).", "rev-vdW-DF2 force constants of an adsorbate by finite differences in our DFT code (89 atoms): 550 s on 16 vCPUs (AMD EPYC)."]}